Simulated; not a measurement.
{"series": "dissociative adsorption, as the reaction changes (crystal: Si; face: (001)-2×1; cover of the other sites: H; at neighbouring atoms of two dimers in one row (bare Ge and bare Ge))", "what_changes": "the reaction", "about": "These values are gathered from the members' own records, and the series may have further members that aren't given here. A pair of members is compared in the methods that have both. The methods disagree on it if two put it in opposite orders, each by more than any stated margin, and it's otherwise too close to tell if one is within that margin. Signs are counted likewise. A percentage is null where the mean size is within the margin. Agreement between methods doesn't show that they're right.", "quantities": [{"quantity": "the barrier from the lowest earlier minimum on the surface to the saddle, in eV", "methods_and_checks": ["Plane-wave PAW DFT on slabs in the DFT code, with no zero-point terms. A learned potential proposed the structures, r²SCAN+rVV10 converged them, and any other method is a single point on those. This sort of step missed our check against measurements. Against 3 measured activation energies of hydrides' and HCl's sticking on Si(001) and Ge(001), with zero-point terms added and the lowest of our mechanisms for each, r²SCAN+rVV10 was off by 0.33 eV on average (98% of their mean size), and too low in each. On the same structures the error was 0.26 eV (77%) in HSE06-D3(BJ), 0.21 eV (62%) in rev-vdW-DF2, 0.19 eV (57%) in RPBE. An apparent activation energy of sticking is only a rough measure of the saddle's energy from the gas. RPBE has no dispersion term, so can put a state that dispersion binds, as it does a large adsorbed molecule, far too high. The methods' agreement is therefore also counted without it."], "members": [{"member": "BCl₃(g) → BCl₂* + Cl*", "note": "A path with no barrier was found."}, {"member": "Ga(CH₃)₃(g) → Ga(CH₃)₂* + CH₃*", "note": "A path with no barrier was found."}, {"member": "GaCl₃(g) → GaCl₂* + Cl*", "note": "No saddle was found, and the barrier is unknown."}, {"member": "GeCl₄(g) → GeCl₃* + Cl*", "note": "Its own record lists a doubt.", "r²SCAN+rVV10": 0.18, "HSE06-D3(BJ)": 0.23, "rev-vdW-DF2": 0.07, "RPBE": 0.39}, {"member": "Ge₂H₆(g) → GeH₃* + GeH₃*", "r²SCAN+rVV10": 0.52, "HSE06-D3(BJ)": 0.58, "rev-vdW-DF2": 0.55, "RPBE": 0.65}, {"member": "SiCl₄(g) → SiCl₃* + Cl*", "note": "Its own record lists a doubt.", "r²SCAN+rVV10": 0.39, "HSE06-D3(BJ)": 0.36, "rev-vdW-DF2": 0.22, "RPBE": 0.44}, {"member": "SiHCl₃(g) → SiHCl₂* + Cl*", "r²SCAN+rVV10": 0.3, "HSE06-D3(BJ)": 0.28, "rev-vdW-DF2": 0.15, "RPBE": 0.28}, {"member": "SiH₂Cl₂(g) → SiH₂Cl* + Cl*", "note": "Its own record lists a doubt.", "r²SCAN+rVV10": 0.2, "HSE06-D3(BJ)": 0.19, "rev-vdW-DF2": 0.28, "RPBE": 0.37}, {"member": "SiH₃CH₃(g) → SiH₃* + CH₃*", "r²SCAN+rVV10": 1.16, "HSE06-D3(BJ)": 1.12, "rev-vdW-DF2": 1.19, "RPBE": 1.26}, {"member": "SiH₃Cl(g) → SiH₃* + Cl*", "r²SCAN+rVV10": 0.1, "HSE06-D3(BJ)": 0.08, "rev-vdW-DF2": 0.11, "RPBE": 0.17}, {"member": "Si₂H₆(g) → SiH₃* + SiH₃*", "r²SCAN+rVV10": 0.31, "HSE06-D3(BJ)": 0.38, "rev-vdW-DF2": 0.24, "RPBE": 0.27}, {"member": "Si₃H₈(g) → Si₂H₅* + SiH₃*", "r²SCAN+rVV10": 0.24, "HSE06-D3(BJ)": 0.31, "rev-vdW-DF2": 0.31, "RPBE": 0.48}, {"member": "SnCl₄(g) → SnCl₃* + Cl*", "note": "A path with no barrier was found."}], "agreement": {"margin": 0.03, "all methods but RPBE": {"on_each_member's_sign": {"agree": 9, "disagree": 0}, "on_each_pair's_order": {"agree": 25, "disagree": 8, "too_close_to_tell": 3}}, "all methods": {"on_each_member's_sign": {"agree": 9, "disagree": 0}, "on_each_pair's_order": {"agree": 23, "disagree": 10, "too_close_to_tell": 3}}, "HSE06-D3(BJ) against r²SCAN+rVV10": {"on_each_member's_sign": {"agree": 9, "disagree": 0}, "on_each_pair's_order": {"agree": 32, "disagree": 0, "too_close_to_tell": 4}, "mean_difference": 0.0144, "mean_absolute_difference_as_percent_of_the_mean_size": 10.9, "mean_absolute_difference_in_changes_between_members_as_percent_of_their_mean_size": 17.0}, "rev-vdW-DF2 against r²SCAN+rVV10": {"on_each_member's_sign": {"agree": 9, "disagree": 0}, "on_each_pair's_order": {"agree": 25, "disagree": 7, "too_close_to_tell": 4}, "mean_difference": -0.0311, "mean_absolute_difference_as_percent_of_the_mean_size": 21.2, "mean_absolute_difference_in_changes_between_members_as_percent_of_their_mean_size": 35.7}, "RPBE against r²SCAN+rVV10": {"on_each_member's_sign": {"agree": 9, "disagree": 0}, "on_each_pair's_order": {"agree": 27, "disagree": 7, "too_close_to_tell": 2}, "mean_difference": 0.101, "mean_absolute_difference_as_percent_of_the_mean_size": 30.3, "mean_absolute_difference_in_changes_between_members_as_percent_of_their_mean_size": 37.0}}}, {"quantity": "the largest rise on the whole way from the reactants to the products, any desorption included, in eV", "methods_and_checks": ["Plane-wave PAW DFT on slabs in the DFT code, with no zero-point terms. A learned potential proposed the structures, r²SCAN+rVV10 converged them, and any other method is a single point on those. This sort of step missed our check against measurements. Against 3 measured activation energies of hydrides' and HCl's sticking on Si(001) and Ge(001), with zero-point terms added and the lowest of our mechanisms for each, r²SCAN+rVV10 was off by 0.33 eV on average (98% of their mean size), and too low in each. On the same structures the error was 0.26 eV (77%) in HSE06-D3(BJ), 0.21 eV (62%) in rev-vdW-DF2, 0.19 eV (57%) in RPBE. An apparent activation energy of sticking is only a rough measure of the saddle's energy from the gas. RPBE has no dispersion term, so can put a state that dispersion binds, as it does a large adsorbed molecule, far too high. The methods' agreement is therefore also counted without it."], "members": [{"member": "BCl₃(g) → BCl₂* + Cl*", "note": "No saddle was found.", "r²SCAN+rVV10": 0.0}, {"member": "Ga(CH₃)₃(g) → Ga(CH₃)₂* + CH₃*", "note": "No saddle was found.", "r²SCAN+rVV10": 0.0}, {"member": "GaCl₃(g) → GaCl₂* + Cl*", "note": "No saddle was found, and the barrier is unknown."}, {"member": "GeCl₄(g) → GeCl₃* + Cl*", "note": "Its own record lists a doubt.", "r²SCAN+rVV10": 0.18, "HSE06-D3(BJ)": 0.23, "rev-vdW-DF2": 0.07, "RPBE": 0.61}, {"member": "Ge₂H₆(g) → GeH₃* + GeH₃*", "r²SCAN+rVV10": 0.52, "HSE06-D3(BJ)": 0.58, "rev-vdW-DF2": 0.55, "RPBE": 0.78}, {"member": "SiCl₄(g) → SiCl₃* + Cl*", "note": "Its own record lists a doubt.", "r²SCAN+rVV10": 0.39, "HSE06-D3(BJ)": 0.36, "rev-vdW-DF2": 0.22, "RPBE": 0.66}, {"member": "SiHCl₃(g) → SiHCl₂* + Cl*", "r²SCAN+rVV10": 0.3, "HSE06-D3(BJ)": 0.28, "rev-vdW-DF2": 0.15, "RPBE": 0.53}, {"member": "SiH₂Cl₂(g) → SiH₂Cl* + Cl*", "note": "Its own record lists a doubt.", "r²SCAN+rVV10": 0.2, "HSE06-D3(BJ)": 0.19, "rev-vdW-DF2": 0.28, "RPBE": 0.42}, {"member": "SiH₃CH₃(g) → SiH₃* + CH₃*", "r²SCAN+rVV10": 1.16, "HSE06-D3(BJ)": 1.12, "rev-vdW-DF2": 1.19, "RPBE": 1.34}, {"member": "SiH₃Cl(g) → SiH₃* + Cl*", "r²SCAN+rVV10": 0.1, "HSE06-D3(BJ)": 0.08, "rev-vdW-DF2": 0.11, "RPBE": 0.23}, {"member": "Si₂H₆(g) → SiH₃* + SiH₃*", "r²SCAN+rVV10": 0.31, "HSE06-D3(BJ)": 0.38, "rev-vdW-DF2": 0.24, "RPBE": 0.59}, {"member": "Si₃H₈(g) → Si₂H₅* + SiH₃*", "r²SCAN+rVV10": 0.24, "HSE06-D3(BJ)": 0.31, "rev-vdW-DF2": 0.31, "RPBE": 0.62}, {"member": "SnCl₄(g) → SnCl₃* + Cl*", "note": "No saddle was found.", "r²SCAN+rVV10": 0.0}], "agreement": {"margin": 0.03, "all methods but RPBE": {"on_each_member's_sign": {"agree": 9, "disagree": 0}, "on_each_pair's_order": {"agree": 25, "disagree": 8, "too_close_to_tell": 3}}, "all methods": {"on_each_member's_sign": {"agree": 9, "disagree": 0}, "on_each_pair's_order": {"agree": 22, "disagree": 9, "too_close_to_tell": 5}}, "HSE06-D3(BJ) against r²SCAN+rVV10": {"on_each_member's_sign": {"agree": 9, "disagree": 0}, "on_each_pair's_order": {"agree": 32, "disagree": 0, "too_close_to_tell": 4}, "mean_difference": 0.0144, "mean_absolute_difference_as_percent_of_the_mean_size": 10.9, "mean_absolute_difference_in_changes_between_members_as_percent_of_their_mean_size": 17.0}, "rev-vdW-DF2 against r²SCAN+rVV10": {"on_each_member's_sign": {"agree": 9, "disagree": 0}, "on_each_pair's_order": {"agree": 25, "disagree": 7, "too_close_to_tell": 4}, "mean_difference": -0.0311, "mean_absolute_difference_as_percent_of_the_mean_size": 21.2, "mean_absolute_difference_in_changes_between_members_as_percent_of_their_mean_size": 35.7}, "RPBE against r²SCAN+rVV10": {"on_each_member's_sign": {"agree": 9, "disagree": 0}, "on_each_pair's_order": {"agree": 29, "disagree": 2, "too_close_to_tell": 5}, "mean_difference": 0.264, "mean_absolute_difference_as_percent_of_the_mean_size": 70.0, "mean_absolute_difference_in_changes_between_members_as_percent_of_their_mean_size": 34.3}}}, {"quantity": "the saddle's energy from the gas, in eV", "methods_and_checks": ["Plane-wave PAW DFT on slabs in the DFT code, with no zero-point terms. A learned potential proposed the structures, r²SCAN+rVV10 converged them, and any other method is a single point on those. This sort of step missed our check against measurements. Against 3 measured activation energies of hydrides' and HCl's sticking on Si(001) and Ge(001), with zero-point terms added and the lowest of our mechanisms for each, r²SCAN+rVV10 was off by 0.33 eV on average (98% of their mean size), and too low in each. On the same structures the error was 0.26 eV (77%) in HSE06-D3(BJ), 0.21 eV (62%) in rev-vdW-DF2, 0.19 eV (57%) in RPBE. An apparent activation energy of sticking is only a rough measure of the saddle's energy from the gas. RPBE has no dispersion term, so can put a state that dispersion binds, as it does a large adsorbed molecule, far too high. The methods' agreement is therefore also counted without it."], "members": [{"member": "BCl₃(g) → BCl₂* + Cl*", "note": "A path with no barrier was found."}, {"member": "Ga(CH₃)₃(g) → Ga(CH₃)₂* + CH₃*", "note": "A path with no barrier was found."}, {"member": "GaCl₃(g) → GaCl₂* + Cl*", "note": "No saddle was found, and the barrier is unknown."}, {"member": "GeCl₄(g) → GeCl₃* + Cl*", "note": "Its own record lists a doubt.", "r²SCAN+rVV10": -0.19, "HSE06-D3(BJ)": -0.29, "rev-vdW-DF2": -0.31, "RPBE": 0.61}, {"member": "Ge₂H₆(g) → GeH₃* + GeH₃*", "r²SCAN+rVV10": 0.05, "HSE06-D3(BJ)": -0.1, "rev-vdW-DF2": -0.07, "RPBE": 0.78}, {"member": "SiCl₄(g) → SiCl₃* + Cl*", "note": "Its own record lists a doubt.", "r²SCAN+rVV10": 0.04, "HSE06-D3(BJ)": -0.14, "rev-vdW-DF2": -0.15, "RPBE": 0.66}, {"member": "SiHCl₃(g) → SiHCl₂* + Cl*", "r²SCAN+rVV10": -0.09, "HSE06-D3(BJ)": -0.3, "rev-vdW-DF2": -0.26, "RPBE": 0.53}, {"member": "SiH₂Cl₂(g) → SiH₂Cl* + Cl*", "note": "Its own record lists a doubt.", "r²SCAN+rVV10": -0.21, "HSE06-D3(BJ)": -0.39, "rev-vdW-DF2": -0.31, "RPBE": 0.42}, {"member": "SiH₃CH₃(g) → SiH₃* + CH₃*", "r²SCAN+rVV10": 0.75, "HSE06-D3(BJ)": 0.57, "rev-vdW-DF2": 0.63, "RPBE": 1.34}, {"member": "SiH₃Cl(g) → SiH₃* + Cl*", "r²SCAN+rVV10": -0.26, "HSE06-D3(BJ)": -0.45, "rev-vdW-DF2": -0.42, "RPBE": 0.23}, {"member": "Si₂H₆(g) → SiH₃* + SiH₃*", "r²SCAN+rVV10": -0.12, "HSE06-D3(BJ)": -0.26, "rev-vdW-DF2": -0.22, "RPBE": 0.59}, {"member": "Si₃H₈(g) → Si₂H₅* + SiH₃*", "r²SCAN+rVV10": -0.3, "HSE06-D3(BJ)": -0.48, "rev-vdW-DF2": -0.38, "RPBE": 0.62}, {"member": "SnCl₄(g) → SnCl₃* + Cl*", "note": "A path with no barrier was found."}], "agreement": {"margin": 0.03, "all methods but RPBE": {"on_each_member's_sign": {"agree": 7, "disagree": 2}, "on_each_pair's_order": {"agree": 30, "disagree": 1, "too_close_to_tell": 5}}, "all methods": {"on_each_member's_sign": {"agree": 1, "disagree": 8}, "on_each_pair's_order": {"agree": 26, "disagree": 4, "too_close_to_tell": 6}}, "HSE06-D3(BJ) against r²SCAN+rVV10": {"on_each_member's_sign": {"agree": 7, "disagree": 2}, "on_each_pair's_order": {"agree": 30, "disagree": 0, "too_close_to_tell": 6}, "mean_difference": -0.168, "mean_absolute_difference_as_percent_of_the_mean_size": 75.1, "mean_absolute_difference_in_changes_between_members_as_percent_of_their_mean_size": 11.3}, "rev-vdW-DF2 against r²SCAN+rVV10": {"on_each_member's_sign": {"agree": 7, "disagree": 2}, "on_each_pair's_order": {"agree": 32, "disagree": 1, "too_close_to_tell": 3}, "mean_difference": -0.129, "mean_absolute_difference_as_percent_of_the_mean_size": 57.7, "mean_absolute_difference_in_changes_between_members_as_percent_of_their_mean_size": 13.4}, "RPBE against r²SCAN+rVV10": {"on_each_member's_sign": {"agree": 3, "disagree": 6}, "on_each_pair's_order": {"agree": 26, "disagree": 4, "too_close_to_tell": 6}, "mean_difference": 0.679, "mean_absolute_difference_as_percent_of_the_mean_size": 304.0, "mean_absolute_difference_in_changes_between_members_as_percent_of_their_mean_size": 46.4}}}, {"quantity": "the reaction energy, in eV", "methods_and_checks": ["Plane-wave PAW DFT on slabs in the DFT code, with no zero-point terms. A learned potential proposed the structures, r²SCAN+rVV10 converged them, and any other method is a single point on those. This sort of step missed our check against measurements. Against 3 measured activation energies of hydrides' and HCl's sticking on Si(001) and Ge(001), with zero-point terms added and the lowest of our mechanisms for each, r²SCAN+rVV10 was off by 0.33 eV on average (98% of their mean size), and too low in each. On the same structures the error was 0.26 eV (77%) in HSE06-D3(BJ), 0.21 eV (62%) in rev-vdW-DF2, 0.19 eV (57%) in RPBE. An apparent activation energy of sticking is only a rough measure of the saddle's energy from the gas. RPBE has no dispersion term, so can put a state that dispersion binds, as it does a large adsorbed molecule, far too high. The methods' agreement is therefore also counted without it."], "members": [{"member": "BCl₃(g) → BCl₂* + Cl*", "r²SCAN+rVV10": -1.82, "HSE06-D3(BJ)": -1.99, "rev-vdW-DF2": -1.72, "RPBE": -1.08}, {"member": "Ga(CH₃)₃(g) → Ga(CH₃)₂* + CH₃*", "r²SCAN+rVV10": -2.47, "HSE06-D3(BJ)": -2.66, "rev-vdW-DF2": -2.36, "RPBE": -1.67}, {"member": "GaCl₃(g) → GaCl₂* + Cl*", "note": "Its value was withheld."}, {"member": "GeCl₄(g) → GeCl₃* + Cl*", "note": "Its own record lists a doubt.", "r²SCAN+rVV10": -2.67, "HSE06-D3(BJ)": -2.95, "rev-vdW-DF2": -2.63, "RPBE": -1.7}, {"member": "Ge₂H₆(g) → GeH₃* + GeH₃*", "r²SCAN+rVV10": -2.41, "HSE06-D3(BJ)": -2.68, "rev-vdW-DF2": -2.3, "RPBE": -1.64}, {"member": "SiCl₄(g) → SiCl₃* + Cl*", "note": "Its own record lists a doubt.", "r²SCAN+rVV10": -1.97, "HSE06-D3(BJ)": -2.27, "rev-vdW-DF2": -1.93, "RPBE": -1.1}, {"member": "SiHCl₃(g) → SiHCl₂* + Cl*", "r²SCAN+rVV10": -1.92, "HSE06-D3(BJ)": -2.2, "rev-vdW-DF2": -1.87, "RPBE": -1.12}, {"member": "SiH₂Cl₂(g) → SiH₂Cl* + Cl*", "note": "Its own record lists a doubt.", "r²SCAN+rVV10": -1.9, "HSE06-D3(BJ)": -2.15, "rev-vdW-DF2": -1.84, "RPBE": -1.14}, {"member": "SiH₃CH₃(g) → SiH₃* + CH₃*", "r²SCAN+rVV10": -1.89, "HSE06-D3(BJ)": -2.09, "rev-vdW-DF2": -1.8, "RPBE": -1.29}, {"member": "SiH₃Cl(g) → SiH₃* + Cl*", "r²SCAN+rVV10": -1.91, "HSE06-D3(BJ)": -2.11, "rev-vdW-DF2": -1.84, "RPBE": -1.33}, {"member": "Si₂H₆(g) → SiH₃* + SiH₃*", "r²SCAN+rVV10": -2.41, "HSE06-D3(BJ)": -2.65, "rev-vdW-DF2": -2.3, "RPBE": -1.64}, {"member": "Si₃H₈(g) → Si₂H₅* + SiH₃*", "r²SCAN+rVV10": -2.5, "HSE06-D3(BJ)": -2.79, "rev-vdW-DF2": -2.4, "RPBE": -1.61}, {"member": "SnCl₄(g) → SnCl₃* + Cl*", "r²SCAN+rVV10": -2.78, "HSE06-D3(BJ)": -3.09, "rev-vdW-DF2": -2.74, "RPBE": -1.78}], "agreement": {"margin": 0.03, "all methods but RPBE": {"on_each_member's_sign": {"agree": 12, "disagree": 0}, "on_each_pair's_order": {"agree": 56, "disagree": 0, "too_close_to_tell": 10}}, "all methods": {"on_each_member's_sign": {"agree": 12, "disagree": 0}, "on_each_pair's_order": {"agree": 48, "disagree": 8, "too_close_to_tell": 10}}, "HSE06-D3(BJ) against r²SCAN+rVV10": {"on_each_member's_sign": {"agree": 12, "disagree": 0}, "on_each_pair's_order": {"agree": 56, "disagree": 0, "too_close_to_tell": 10}, "mean_difference": -0.248, "mean_absolute_difference_as_percent_of_the_mean_size": 11.2, "mean_absolute_difference_in_changes_between_members_as_percent_of_their_mean_size": 14.0}, "rev-vdW-DF2 against r²SCAN+rVV10": {"on_each_member's_sign": {"agree": 12, "disagree": 0}, "on_each_pair's_order": {"agree": 58, "disagree": 0, "too_close_to_tell": 8}, "mean_difference": 0.0767, "mean_absolute_difference_as_percent_of_the_mean_size": 3.5, "mean_absolute_difference_in_changes_between_members_as_percent_of_their_mean_size": 8.6}, "RPBE against r²SCAN+rVV10": {"on_each_member's_sign": {"agree": 12, "disagree": 0}, "on_each_pair's_order": {"agree": 48, "disagree": 3, "too_close_to_tell": 15}, "mean_difference": 0.796, "mean_absolute_difference_as_percent_of_the_mean_size": 35.8, "mean_absolute_difference_in_changes_between_members_as_percent_of_their_mean_size": 36.5}}}, {"quantity": "the adsorption energy, in eV", "methods_and_checks": ["Plane-wave PAW DFT on slabs in the DFT code, with no zero-point terms. A learned potential proposed the structures, r²SCAN+rVV10 converged them, and any other method is a single point on those. This sort of step missed our check against measurements. Against 3 measured activation energies of hydrides' and HCl's sticking on Si(001) and Ge(001), with zero-point terms added and the lowest of our mechanisms for each, r²SCAN+rVV10 was off by 0.33 eV on average (98% of their mean size), and too low in each. On the same structures the error was 0.26 eV (77%) in HSE06-D3(BJ), 0.21 eV (62%) in rev-vdW-DF2, 0.19 eV (57%) in RPBE. An apparent activation energy of sticking is only a rough measure of the saddle's energy from the gas. RPBE has no dispersion term, so can put a state that dispersion binds, as it does a large adsorbed molecule, far too high. The methods' agreement is therefore also counted without it."], "members": [{"member": "GeCl₄(g) → GeCl₃* + Cl*", "note": "Its own record lists a doubt.", "r²SCAN+rVV10": -0.37, "HSE06-D3(BJ)": -0.52, "rev-vdW-DF2": -0.38, "RPBE": 0.22}, {"member": "Ge₂H₆(g) → GeH₃* + GeH₃*", "r²SCAN+rVV10": -0.47, "HSE06-D3(BJ)": -0.68, "rev-vdW-DF2": -0.62, "RPBE": 0.13}, {"member": "SiCl₄(g) → SiCl₃* + Cl*", "note": "Its own record lists a doubt.", "r²SCAN+rVV10": -0.35, "HSE06-D3(BJ)": -0.5, "rev-vdW-DF2": -0.37, "RPBE": 0.22}, {"member": "SiHCl₃(g) → SiHCl₂* + Cl*", "r²SCAN+rVV10": -0.4, "HSE06-D3(BJ)": -0.57, "rev-vdW-DF2": -0.41, "RPBE": 0.25}, {"member": "SiH₂Cl₂(g) → SiH₂Cl* + Cl*", "note": "Its own record lists a doubt.", "r²SCAN+rVV10": -0.41, "HSE06-D3(BJ)": -0.59, "rev-vdW-DF2": -0.59, "RPBE": 0.04}, {"member": "SiH₃CH₃(g) → SiH₃* + CH₃*", "r²SCAN+rVV10": -0.41, "HSE06-D3(BJ)": -0.56, "rev-vdW-DF2": -0.56, "RPBE": 0.08}, {"member": "SiH₃Cl(g) → SiH₃* + Cl*", "r²SCAN+rVV10": -0.36, "HSE06-D3(BJ)": -0.53, "rev-vdW-DF2": -0.53, "RPBE": 0.06}, {"member": "Si₂H₆(g) → SiH₃* + SiH₃*", "r²SCAN+rVV10": -0.43, "HSE06-D3(BJ)": -0.64, "rev-vdW-DF2": -0.46, "RPBE": 0.33}, {"member": "Si₃H₈(g) → Si₂H₅* + SiH₃*", "r²SCAN+rVV10": -0.54, "HSE06-D3(BJ)": -0.79, "rev-vdW-DF2": -0.7, "RPBE": 0.14}], "agreement": {"margin": 0.03, "all methods but RPBE": {"on_each_member's_sign": {"agree": 9, "disagree": 0}, "on_each_pair's_order": {"agree": 22, "disagree": 4, "too_close_to_tell": 10}}, "all methods": {"on_each_member's_sign": {"agree": 0, "disagree": 9}, "on_each_pair's_order": {"agree": 12, "disagree": 13, "too_close_to_tell": 11}}, "HSE06-D3(BJ) against r²SCAN+rVV10": {"on_each_member's_sign": {"agree": 9, "disagree": 0}, "on_each_pair's_order": {"agree": 25, "disagree": 0, "too_close_to_tell": 11}, "mean_difference": -0.182, "mean_absolute_difference_as_percent_of_the_mean_size": 43.9, "mean_absolute_difference_in_changes_between_members_as_percent_of_their_mean_size": 58.2}, "rev-vdW-DF2 against r²SCAN+rVV10": {"on_each_member's_sign": {"agree": 9, "disagree": 0}, "on_each_pair's_order": {"agree": 22, "disagree": 2, "too_close_to_tell": 12}, "mean_difference": -0.0978, "mean_absolute_difference_as_percent_of_the_mean_size": 23.5, "mean_absolute_difference_in_changes_between_members_as_percent_of_their_mean_size": 127.9}, "RPBE against r²SCAN+rVV10": {"on_each_member's_sign": {"agree": 0, "disagree": 9}, "on_each_pair's_order": {"agree": 12, "disagree": 10, "too_close_to_tell": 14}, "mean_difference": 0.579, "mean_absolute_difference_as_percent_of_the_mean_size": 139.3, "mean_absolute_difference_in_changes_between_members_as_percent_of_their_mean_size": 196.7}}}]}